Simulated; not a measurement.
{"material": "amorphous Ge₂₂Sb₁₅Te₃₃.₄Se₂₉.₆", "family": "chalcogenide glasses", "design": {"Ge": 22, "As": 0, "Sb": 15, "Si": 0, "Ga": 0, "chalcogens": {"Te": 53, "Se": 47}}, "nominal_atomic_percent": {"Ge": 22, "Sb": 15, "Te": 33.39, "Se": 29.61}, "method": "A learned potential (a NEP fitted to r²SCAN-D3) cooled 16 melts of about 400 atoms from 1400 K at 0.5 K/ps in LAMMPS. The melts were cooled under 0.1 GPa, which was then released. The densities and neighbours are the potential's, at 300 K, over the 16 that stayed amorphous. The mean coordination counts an atom's neighbours, which lie within 1.18 times the sum of the covalent radii. The neighbours are counted in the same way. The rest are means over small cells, which the potential quenched faster. r²SCAN-D3 in the DFT code relaxed the atoms without spin, in a cell whose volume the potential had set, and HSE06 was run on the result. A gap lies between a cell's highest filled and lowest empty levels at Γ. The gap without tail states leaves about four orbitals per hundred atoms out of each band. The formation energy is from the elements' crystals, with no correction. The quench is many orders of magnitude faster than any real melt's, and the glass has no hydrogen or pores, so a deposited film may be denser or lighter. This composition may crystallise or unmix when it is really melted. In tests r²SCAN-D3 lowered the potential's resting cells by 20 to 75 meV/atom, so the potential's structures are approximate.", "check_against_measurements": {"summary": "This method's density was compared with 44 bulk chalcogenide glasses. It was 5% low on average and 12% low at worst, and a change between any two was off by 4.4% (root mean square). Between like glasses of one series it did no better than keeping the volume of an atom constant. The error follows the composition, for a reason that is unchecked. Ge–As–Se glasses with at most 25% Ge and at least 60% Se were 6 to 10% too light and GeS₂ 12%, while selenides with 33 to 40% Ge were within 2%, glasses with Ga within about 3%, and tellurides 0 to 5% too light. The number density is the same quantity over the known mean mass, so it has the same errors. No deposited film was compared, and nor was any gap, formation energy or coordination number.", "properties": {"density": {"bar": "met", "least_change_taken_as_resolved": "13%"}, "number density": {"bar": "met", "least_change_taken_as_resolved": "13%"}}}, "density_g_per_cm3": {"mean": 5.071, "standard_error": 0.009}, "atoms_per_nm3": {"mean": 30.465, "standard_error": 0.052}, "mean_coordination": {"mean": 2.739, "standard_error": 0.007}, "formation_energy_ev_per_atom": {"mean": -0.078, "standard_error": 0.002}, "r2scan_gap_ev": {"mean": 0.684, "standard_error": 0.062}, "r2scan_gap_without_tail_states_ev": {"mean": 1.236, "standard_error": 0.021}, "hse06_gap_ev": {"mean": 0.995, "standard_error": 0.071}, "hse06_gap_without_tail_states_ev": {"mean": 1.61, "standard_error": 0.024}, "each_glass_density_g_per_cm3": [5.036, 5.068, 5.107, 5.109, 5.014, 5.025, 5.108, 5.075, 5.103, 5.088, 5.047, 5.044, 5.041, 5.05, 5.122, 5.093], "neighbours": {"Ge": {"Ge": {"number": 0.152, "distance_angstrom": 2.532}, "Sb": {"number": 0.038, "distance_angstrom": 2.739}, "Se": {"number": 1.92, "distance_angstrom": 2.425}, "Te": {"number": 1.718, "distance_angstrom": 2.685}}, "Sb": {"Ge": {"number": 0.055, "distance_angstrom": 2.739}, "Sb": {"number": 0.037, "distance_angstrom": 2.955}, "Se": {"number": 1.302, "distance_angstrom": 2.68}, "Te": {"number": 1.949, "distance_angstrom": 2.939}}, "Se": {"Ge": {"number": 1.426, "distance_angstrom": 2.425}, "Sb": {"number": 0.66, "distance_angstrom": 2.68}, "Te": {"number": 0.021, "distance_angstrom": 2.631}}, "Te": {"Ge": {"number": 1.132, "distance_angstrom": 2.685}, "Sb": {"number": 0.876, "distance_angstrom": 2.939}, "Se": {"number": 0.019, "distance_angstrom": 2.631}, "Te": {"number": 0.285, "distance_angstrom": 2.85}}}, "small_cells": {"asked": 6, "relaxed": 6, "with_hse06": 6, "whose_relaxation_ended_early": 0, "with_crystalline_order": 0}, "run_times": ["a learned potential's quench at 0.5 K/ps in LAMMPS, 4 melts to a run, 4 runs (399 to 401 atoms): 6,137 to 6,217 s each on 4 vCPUs (AMD EPYC).", "a learned potential's quench of 6 small cells in LAMMPS (81 atoms): 215 s on 4 vCPUs (AMD EPYC).", "r²SCAN-D3 relaxation, 6 runs (78 to 81 atoms): 128 to 407 s each on 16 vCPUs (AMD EPYC, Intel Xeon).", "r²SCAN-D3 single point, 6 runs (78 to 81 atoms): 12 to 16 s each on 16 vCPUs (AMD EPYC).", "HSE06 single point, 6 runs (78 to 81 atoms): 32 to 49 s each on 16 vCPUs (AMD EPYC)."]}